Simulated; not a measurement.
{"formula": "FeTiO3", "space_group": "R-3", "property": "relaxed structure and ground state", "method": {"name": "PBE", "program": "dft", "in_general": "The crystal is relaxed with density functional theory in a plane-wave PAW code, using PBE, a GGA functional, with spin. DFT starts from a learned potential's guess (PET-MAD or PET-OMat) where that lies near the starting structure, and from the starting structure too where the guess goes far. A few collinear magnetic orders are tried wherever a moment survives, and the relaxation keeps the starting symmetry unless such an order lowers it. All this is at 0 K, for perfectly ordered crystals, without zero-point energy, spin–orbit coupling, a Hubbard U or long-range dispersion forces.", "caveats": ["The ground state's runs didn't search the filling of the open d or f shell, so a state of lower energy, perhaps with a gap, may have been missed."]}, "caution": "Some of these results are doubtful; see the notes after them.", "values": {"volume_Å3_per_atom": 10.49, "density_g_per_cm3": 4.8, "formation_energy_eV_per_atom": -2.2, "band_gap_eV": 0.0, "magnetic_order": "ferromagnetic", "net_spin_moment_μB_per_formula_unit": 4.0, "largest_atomic_spin_moment_μB": 3.37}, "structure": {"cell": {"a": 5.081, "c": 14.077}, "sites": [["Fe", "6c", 0, 0, 0.1488], ["Ti", "6c", 0, 0, 0.3524], ["O", "18f", 0.0159, 0.3645, 0.9204]], "relaxed_in": "PBE", "starting_structure": "a measured one from the Crystallography Open Database", "before_relaxation": {"space_group": "R-3", "cell": {"a": 5.088, "c": 14.091}, "sites": [["Fe", "6c", 0, 0, 0.1446], ["Ti", "6c", 0, 0, 0.3536], ["O", "18f", 0.0162, 0.373, 0.9217]]}}, "measured": ["Measured at an unlisted temperature: a = 5.088 Å and c = 14.091 Å (Yamanaka et al., Physics and Chemistry of Minerals, 2007; COD 9010912). The relaxed volume is 0.4% smaller. In the measured cell, the relaxed fractional coordinates put every atom within 0.06 Å of its measured place."], "notes_on_the_results": {"notes": ["Relaxed FeTiO₃: space group R-3, 10 atoms in the primitive cell, 10.49 Å³ per atom, 4.80 g/cm³", "Neighbours: Fe has 6 O (3 at 2.06 and 3 at 2.16 Å) [FeO₆ octahedron, angles 78 to 99°]. Ti has 6 O (3 at 1.90 and 3 at 2.10 Å) [TiO₆ octahedron, uneven bonds, angles 81 to 101°]. O has 2 Ti at 1.90 and 2.10 Å and 2 Fe at 2.06 and 2.16 Å. The shortest Fe–Ti distance is 2.87 Å, Fe–Fe 2.98 Å and Ti–Ti 2.98 Å.", "Formation energy: −2.200 eV per atom, from ferromagnetic bcc Fe (space group Im-3m), hcp Ti (space group P6_3/mmc) and O₂ molecules.", "Magnetism: ferromagnetic, with a net moment of 4.00 μB per formula unit (μ₀M = 0.889 T). The moments within atomic spheres, whose radii are about 0.4 of each atom's shortest bond and so grow with it, are Fe 3.37, O 0.10 μB.", "This is the lowest state found from 14 collinear starts. On the structure relaxed from parallel spins, rougher runs with fewer k-points give the states these energies in meV per Fe, by the share of Fe–Fe pairs that are opposed: parallel, 0; none at 2.98 Å and half at 4.19 Å, +15.6; none at 2.98 Å and all at 4.19 Å, +33; 1/3 at 2.98 Å and none at 4.19 Å, +50; all at 2.98 Å and all at 4.19 Å, +205. With each relaxed and with the full k-points, the best other state lies 11.6 meV per Fe higher. The list leaves out further states, from +50 up.", "The Fe ions lie on a symmetry axis with their d level partly filled. Uniform strains that split it led to no clearly lower state, but no run started from a Jahn–Teller distortion that alternates from ion to ion. So PBE could have missed a gap that needs such a distortion, or an order of the orbitals or charges.", "Band gap (PBE): none, so it is a metal. The density of states at the Fermi level, averaged over about 0.1 eV, is 0.48 per eV per atom. Its spin polarisation is 100%, in favour of the minority spin. It is a half-metal: the majority spin has a gap of 1.86 eV, with the Fermi level 1.01 eV above the gap's lower edge."]}, "run_times": {"this_calculation": ["PBE single point, 12 runs: from 2 s (10 atoms, 200 k-points, light settings) to 38 s (10 atoms, 5×5×5 k-mesh, spin-polarised, light settings) on 4 vCPUs (Intel Xeon), summing to 3.3 min.", "PBE single point, 11 runs (spin-polarised): from 7 s (20 atoms, 100 k-points, light settings) to 4.4 min (40 atoms, 256 k-points) on 16 vCPUs (Intel Xeon), summing to 9.5 min.", "PBE relaxation, 3 runs (spin-polarised): from 90 s (10 atoms, 432 k-points, 8 steps) to 3.1 min (20 atoms, 192 k-points, 10 steps) on 16 vCPUs (Intel Xeon), summing to 6.7 min.", "PBE single point with band energies, 3 runs (10 atoms, 1,024 k-points, spin-polarised): from 15 s (bands at 15 k-points) to 49 s (bands at 391 k-points) on 16 vCPUs, summing to 87 s.", "Together these used 4.9 vCPU-hours."]}}